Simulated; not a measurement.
{"formula": "ZrTiS4", "space_group": "P-3m1", "property": "effective masses", "method": {"name": "r²SCAN+rVV10 without spin–orbit coupling or phonons, as the bare bands' conductivity masses, averaged over each edge's carriers at 300 K", "program": "The DFT code and BoltzTraP2 26.3.1"}, "notes": ["A carrier's mass is the harmonic mean over directions.", "The distance to the next band is the least at one k-point, among the states within 0.1 eV of the edge.", "Coordinates of k are in the reciprocal axes of the conventional cell."], "caution": "Some of these results are doubtful; see the notes after them.", "values": {"electron_mass_mₑ": 1.0, "electron_masses_by_direction_mₑ": {"in the ab plane": 0.74, "along c": 3.4}, "electron_density_of_states_mass_mₑ": 2.8, "effective_density_of_conduction_states_at_300_K_per_cm3": 1.2e+20, "conduction_bottom_at": "M", "distance_to_the_next_conduction_band_eV": 0.26, "hole_mass_mₑ": 0.69, "hole_masses_by_direction_mₑ": {"in the ab plane": 2.6, "along c": 0.28}, "hole_density_of_states_mass_mₑ": 2.6, "effective_density_of_valence_states_at_300_K_per_cm3": 1.1e+20, "valence_top_at": "near k = (0.05, 0.05, 0)", "distance_to_the_next_valence_band_eV": 0.05}, "structure": {"cell": {"a": 3.553, "c": 11.576}, "sites": [["Zr", "1a", 0, 0, 0], ["Ti", "1b", 0, 0, 0.5], ["S", "2d", "1/3", "2/3", 0.1294], ["S", "2d", "1/3", "2/3", 0.6164]], "relaxed_in": "r²SCAN+rVV10", "starting_structure": "a calculated one from the Materials Project"}, "ground_state": {"method": "r²SCAN+rVV10", "program": "dft", "energy_above_hull_meV_per_atom": 32, "magnetic_order": "none"}, "notes_on_the_results": {"notes": ["The gap of these bands, 0.54 eV, is well under HSE06's with spin–orbit coupling, 1.09, so a light band's mass is probably too light.", "The remaining notes are on the crystal's structure and ground state.", "Another structure of this formula, one built by analogy in space group P2/m, lies 9 meV per atom below the crystal.", "At its size, the gap in r²SCAN+rVV10 is typically 20 to 40% too narrow, by our tests, and can be under half the real one."], "on_the_method": {"known_error": "These bands' gap is far from HSE06's, which our tests don't cover, and a light band's mass can then be off by a factor of two or more."}}, "run_times": {"this_property": ["r²SCAN+rVV10 single point with band energies, 2 runs (6 atoms, 225 k-points): 5 s (bands at 1 k-point) and 7 s (bands at 69 k-points) on 4 vCPUs (AMD EPYC).", "r²SCAN+rVV10 single point with band energies, 4 runs (6 atoms, 225 k-points): from 5 s (bands at 248 k-points) to 8 s (bands at 320 k-points) on 16 vCPUs (AMD EPYC), summing to 26 s.", "BoltzTraP2, band interpolation and Boltzmann transport (6 atoms, 7 bands, 523 irreducible k-points): 13 s on 4 vCPUs (AMD EPYC).", "Together these used 8.6 vCPU-minutes."]}}